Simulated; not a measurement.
{"material": "amorphous Zr₄₄Hf₂₅Ti₂₅Ta₆ oxide", "family": "amorphous high-κ oxides", "design": {"base": "Zr", "second": "Hf", "second_percent": 25, "third": "Ti", "third_percent": 25, "fourth": "Ta", "fourth_percent": 6, "nitrogen": 0}, "nominal_atomic_percent": {"Hf": 8.25, "O": 67.0, "Ta": 1.98, "Ti": 8.25, "Zr": 14.52}, "method": "One cell of this glass, which learned potentials quenched from the melt and DFT then relaxed. One cell's values scatter about the glass's. Springs kept the hot anions from pairing. So fast a quench leaves more disorder than a real glass has, and the composition may really crystallise or unmix. VASP then calculated the cells in r²SCAN+rVV10 at one k-point, without spin. A learned potential proposes how the ions follow a strain or a field, and directions in which it slides are pinned. That can leave one cell's modulus a fifth too high. The moduli are Voigt's averages, an upper bound. Neighbours are counted within 1.32 times the cation's usual distance to its three nearest anions, and their means are over the cations. The mean bond length averages each kind of bond's median. The formation energy is from the elements' crystals and molecules, with no correction. The electrons' responses are plain r²SCAN's. The spectrum is of independent electrons on a finer mesh, with the empty bands raised by HSE06's shift. Tauc's line is fitted where α is 30,000 to 200,000 per cm, and no gap is given where it ends well below the cells' lowest transitions. The index is at 633 nm, from ε∞ in a finite field, with that spectrum's dispersion.", "check_against_measurements": {"summary": "Against measurements on dense films and bulk glasses of oxides and oxynitrides, this method's mean error, and its root-mean-square error in a change, were: density 1% low and 5% (45 cases); Young's modulus 18% low and 21% (29 cases); index 1% high and 3% (34 cases); dielectric constant κ 3% low and 37% (76 cases); Tauc gap 13% low and 23% (31 cases, and 1 with no value). Over amorphous materials of all sorts, they were 1% high and 2% for 50 bond lengths, and 1% high and 13% for 53 coordination numbers. No formation energy or thermal conductivity was compared.", "properties": {"density": {"bar": "met", "least_change_taken_as_resolved": "12%"}, "Young's modulus": {"bar": "missed, with an error in a change of 21% (23% among films), against a bar of 11% and 64% for predicting no change", "least_change_taken_as_resolved": "26%"}, "refractive index": {"bar": "missed, with an error in a change of 4.1% among films, against a bar of 3.5% and 19% for predicting no change", "least_change_taken_as_resolved": "7%"}, "dielectric constant κ": {"bar": "missed, with an error in a change of 37% (45% among films), against a bar of 15% and 90% for predicting no change", "least_change_taken_as_resolved": "57%"}, "Tauc gap": {"bar": "missed, with an error in a change of 23%, against a bar of 9% and 39% for predicting no change", "least_change_taken_as_resolved": "26%"}, "mean bond length": {"bar": "missed, with an error in a change of 2.7% among films, against a bar of 2% and 22% for predicting no change", "least_change_taken_as_resolved": "4%"}, "mean coordination number": {"bar": "missed, with an error in a change of 13% (15% among films), against a bar of 10% and 69% for predicting no change", "least_change_taken_as_resolved": "17%"}}}, "known_limit": "In the comparison with measurements, five of nine films with much La or Zr had a calculated κ of 1.6 to 1.8 times the measured one, though two of LaLuO₃ had a third too little. So a rise in κ that comes from adding either may not be real.", "atoms_in_the_cell": {"Hf": 8, "O": 65, "Ta": 2, "Ti": 8, "Zr": 14}, "density_g_per_cm3": 6.213, "youngs_modulus_gpa": 126.289, "mean_coordination": 6.25, "mean_bond_length_angstrom": 2.071, "formation_energy_ev_per_atom": -3.541, "static_dielectric_constant": 21.378, "refractive_index": 2.185, "tauc_gap_ev": 4.549, "bulk_modulus_gpa": 113.717, "shear_modulus_gpa": 48.022, "electronic_dielectric_constant": 4.595, "hse06_gap_between_levels_at_gamma_ev": 4.603, "failures": [], "structure_from_the_learned_potential": {"cubic_cell_side_angstrom": 10.629, "positions_angstrom": {"Hf": [[7.576, 2.65, 10.149], [10.13, 0.18, 8.355], [5.147, 6.354, 3.509], [5.261, 3.034, 7.609], [8.545, 2.596, 7.06], [2.513, 4.645, 4.707], [2.743, 1.954, 2.044], [7.677, 0.632, 2.073]], "O": [[0.86, 5.795, 4.379], [7.447, 7.258, 0.042], [0.949, 1.22, 9.293], [8.111, 0.401, 7.132], [5.301, 7.878, 7.46], [4.112, 2.49, 5.945], [10.458, 1.359, 6.707], [10.064, 6.49, 9.568], [4.326, 10.255, 5.013], [1.685, 3.464, 0.641], [6.636, 2.436, 6.23], [6.248, 1.454, 0.89], [3.257, 1.35, 0.196], [6.381, 3.978, 0.522], [9.414, 7.368, 1.742], [0.141, 6.587, 6.848], [8.792, 4.779, 2.478], [7.435, 3.862, 8.376], [3.161, 5.749, 3.013], [7.85, 10.115, 3.827], [10.115, 3.191, 3.418], [3.785, 9.29, 0.267], [6.33, 6.419, 5.434], [9.854, 4.231, 7.676], [6.085, 1.82, 9.035], [6.988, 2.115, 3.382], [3.642, 2.16, 8.51], [10.232, 9.383, 6.725], [8.68, 9.535, 9.229], [7.737, 8.697, 6.125], [2.712, 5.584, 6.564], [0.599, 8.972, 8.844], [8.008, 6.574, 7.795], [6.778, 9.447, 1.742], [8.38, 4.617, 5.363], [8.848, 4.413, 10.558], [5.411, 10.571, 7.388], [2.609, 7.774, 8.006], [0.695, 1.515, 1.764], [4.511, 4.958, 4.979], [5.232, 6.25, 1.288], [4.007, 7.536, 5.144], [4.547, 1.795, 3.092], [2.067, 9.08, 5.803], [3.132, 10.072, 8.615], [2.722, 6.844, 10.483], [6.338, 4.522, 3.042], [0.911, 8.95, 0.543], [1.164, 3.621, 6.01], [3.974, 3.653, 1.555], [7.041, 7.078, 2.903], [1.271, 8.276, 3.106], [2.077, 2.892, 3.756], [8.996, 1.814, 8.953], [1.758, 4.166, 8.809], [8.9, 2.04, 5.051], [8.785, 2.091, 1.144], [0.745, 5.51, 1.729], [5.969, 9.478, 9.723], [0.039, 0.136, 4.155], [5.013, 4.979, 7.88], [2.564, 10.619, 2.742], [9.349, 7.719, 4.229], [9.241, 9.896, 1.642], [4.516, 8.216, 2.707]], "Ta": [[4.673, 6.227, 6.544], [2.346, 8.583, 9.843]], "Ti": [[8.866, 5.293, 8.784], [1.078, 4.882, 7.337], [2.167, 2.45, 9.569], [0.19, 6.791, 3.105], [8.24, 3.621, 3.902], [5.655, 3.051, 2.041], [0.971, 8.17, 7.054], [8.236, 8.44, 2.795]], "Zr": [[0.586, 10.208, 2.192], [2.71, 5.298, 1.125], [0.408, 2.067, 4.816], [8.279, 6.717, 5.838], [9.024, 10.331, 5.447], [7.359, 5.62, 1.258], [6.995, 9.361, 7.916], [5.548, 8.248, 0.782], [10.299, 3.564, 1.434], [4.645, 0.443, 9.608], [9.581, 8.15, 10.431], [3.89, 9.269, 6.869], [5.303, 1.41, 4.93], [3.105, 8.989, 3.868]]}}, "structure_relaxed_by_dft": {"cubic_cell_side_angstrom": 10.626, "positions_angstrom": {"Hf": [[7.582, 2.629, 10.155], [10.129, 0.183, 8.34], [5.16, 6.343, 3.526], [5.269, 3.038, 7.618], [8.544, 2.595, 7.06], [2.527, 4.635, 4.718], [2.739, 1.95, 2.054], [7.668, 0.617, 2.075]], "O": [[0.873, 5.787, 4.382], [7.453, 7.251, 0.037], [0.953, 1.218, 9.296], [8.118, 0.413, 7.13], [5.309, 7.902, 7.447], [4.1, 2.501, 5.958], [10.464, 1.364, 6.703], [10.068, 6.475, 9.556], [4.307, 10.251, 4.999], [1.689, 3.461, 0.639], [6.635, 2.445, 6.231], [6.233, 1.437, 0.894], [3.245, 1.361, 0.199], [6.393, 3.957, 0.537], [9.419, 7.353, 1.73], [0.104, 6.605, 6.826], [8.794, 4.788, 2.487], [7.428, 3.845, 8.382], [3.177, 5.742, 3.029], [7.847, 10.092, 3.813], [10.116, 3.195, 3.427], [3.779, 9.306, 0.282], [6.331, 6.441, 5.43], [9.838, 4.237, 7.677], [6.093, 1.812, 9.033], [6.991, 2.11, 3.382], [3.648, 2.167, 8.521], [10.227, 9.389, 6.719], [8.681, 9.52, 9.207], [7.748, 8.7, 6.125], [2.7, 5.593, 6.57], [0.607, 8.969, 8.824], [7.994, 6.563, 7.801], [6.787, 9.427, 1.719], [8.375, 4.623, 5.362], [8.856, 4.395, 10.563], [5.4, 10.596, 7.36], [2.613, 7.774, 7.984], [0.689, 1.519, 1.779], [4.521, 4.961, 5.007], [5.226, 6.229, 1.28], [3.979, 7.536, 5.158], [4.545, 1.8, 3.109], [2.055, 9.1, 5.788], [3.135, 10.072, 8.616], [2.735, 6.854, 10.478], [6.324, 4.518, 3.051], [0.907, 8.958, 0.527], [1.15, 3.633, 6.011], [3.979, 3.643, 1.56], [7.035, 7.068, 2.88], [1.26, 8.264, 3.095], [2.078, 2.895, 3.76], [9.004, 1.812, 8.952], [1.744, 4.169, 8.797], [8.901, 2.035, 5.056], [8.781, 2.075, 1.158], [0.766, 5.503, 1.74], [5.957, 9.473, 9.709], [0.025, 0.13, 4.148], [5.006, 4.985, 7.894], [2.565, 10.607, 2.728], [9.339, 7.705, 4.216], [9.238, 9.886, 1.631], [4.536, 8.2, 2.713]], "Ta": [[4.669, 6.241, 6.557], [2.352, 8.592, 9.833]], "Ti": [[8.848, 5.286, 8.794], [1.063, 4.898, 7.329], [2.161, 2.461, 9.562], [0.189, 6.773, 3.109], [8.243, 3.613, 3.908], [5.656, 3.042, 2.049], [0.968, 8.178, 7.03], [8.231, 8.423, 2.769]], "Zr": [[0.585, 10.202, 2.192], [2.741, 5.299, 1.127], [0.418, 2.064, 4.822], [8.292, 6.721, 5.85], [9.015, 10.332, 5.433], [7.358, 5.611, 1.256], [6.982, 9.384, 7.907], [5.529, 8.234, 0.776], [10.301, 3.564, 1.441], [4.641, 0.459, 9.621], [9.585, 8.145, 10.412], [3.884, 9.277, 6.854], [5.297, 1.409, 4.952], [3.103, 8.977, 3.859]]}}, "run_times": ["melt and quench on the learned potential PET-MAD-S 1.6 (with VASP's single points, to correct its pressure), 6 runs (97 to 100 atoms): 6,951 to 10,105 s each on 4 vCPUs (AMD EPYC).", "r²SCAN+rVV10 relaxation in VASP, 6 runs (97 to 100 atoms): 329 to 1,060 s each on 16 vCPUs (AMD EPYC).", "r²SCAN response to a field in VASP, 4 runs (97 to 100 atoms): 1,840 to 2,163 s each on 16 vCPUs (AMD EPYC).", "r²SCAN+rVV10 force constants in VASP, 4 runs (97 to 100 atoms): 557 to 1,062 s each on 16 vCPUs (AMD EPYC).", "r²SCAN+rVV10 elastic constants in VASP, 6 runs (97 to 100 atoms): 938 to 2,157 s each on 16 vCPUs (AMD EPYC, Intel Xeon).", "HSE06 levels in VASP, 4 runs (97 to 100 atoms): 136 to 306 s each on 16 vCPUs (AMD EPYC).", "r²SCAN optical spectrum in VASP, 4 runs (97 to 100 atoms): 542 to 1,339 s each on 16 vCPUs (AMD EPYC, Intel Xeon)."]}